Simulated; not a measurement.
{"subject": "Diffusion of one Mn adatom on θ-TaN(0001), with a full layer of NH in the places of the next N", "series": ["Adatoms on θ-TaN(0001), with a full layer of NH in the places of the next N, in which the adatom changes"], "substrate": "The cell has Ta₄₈H₁₂N₄₈ and one adatom, in 10.15 × 10.15 Å at 120°, and is 26.4 Å high. The slab was cut from the bulk crystal, with 7 atomic layers, and Ta outermost on both sides before its top was covered. The lowest 3 are held at the bulk's places. Its lattice constants are r²SCAN+rVV10's. θ-TaN has the structure of WC, and isn't the usual hexagonal phase, ε. Barrier films are mostly cubic or amorphous. The full, ordered layer is an idealised ending. The clean slab was relaxed in each semilocal method, also from one random shake, which found nothing lower by over 0.02 eV.", "method": {"rev-vdW-DF2": "Plane-wave PAW in the DFT code, with a cutoff of 510 eV (the middle of a smooth one), 3 × 3 k-points centred on Γ, Gaussian smearing of 0.15 eV extrapolated to zero, and a dipole correction. Spin is collinear, with a free moment. Each site and saddle is converged to 0.03 eV/Å on DFT's own forces, and each saddle's DFT curvature along its path is negative or nearly zero, unless a doubt says otherwise. Forces had an SCF tolerance of 1e-6 eV an atom, which is looser than the default. Each energy had the default, and the program's search for lower electronic states. In a magnetic slab that search keeps the order of the slab's moments.", "r²SCAN+rVV10": "Converged in the same way in the same cell, with a cutoff of 510 eV. Its points began at rev-vdW-DF2's, and it had no search of its own for other sites or paths.", "RPBE": "Converged in the same way in the same cell, with a cutoff of 510 eV. Its points began at rev-vdW-DF2's, and it had no search of its own for other sites or paths.", "search": "The learned potential PET-OMat-S v1.0.0, corrected to this case's 13 rev-vdW-DF2 points, proposed the structures. From 6 unlike places it found 2 sites and traced 2 paths between sites. Exchange with the surface's atoms isn't covered. Every energy here is DFT's, but which sites a saddle joins, and the stability of each point in other directions, rest on that corrected potential.", "left_out": "The energies have no zero-point or thermal part, and no spin–orbit coupling. The cell is neutral, and the surface has no defects but those named."}, "known_errors": ["Against 87 measured barriers on flat faces, mostly of metals, r²SCAN+rVV10's median error is 26% (0.08 eV), more often too high than too low, which misses our mark of 20%. Between cases that share an adatom or a substrate and differ by over 0.1 eV, it has the right order in 169 of 186 pairs, with a mean error of 47% of the mean difference. The measurements have errors too, and those of different laboratories sometimes differ severalfold. Only 9 of them aren't on metals (Ge(001), Si(001), TiO2(110), graphene), and there the median error is 31% (0.09 eV), or 26% in PBEsol.", "Against 26 measured adsorption energies of metal atoms, nearly all on metals, r²SCAN+rVV10's median error is 26% (0.53 eV; always guessing the measured median gives 15%), and it binds too strongly in 21. That misses our mark of 10%.", "A harder search from other starts, begun on another potential, was made for 19 random cases of this sort (4 slower ones, on the less symmetric faces above all, had not ended, and may do worse). It changed 1 of 18 barriers by over 0.03 eV (+0.12 eV), and 3 more had a value in only one of the searches. Rearranged structures are only met by chance, and it met one over 0.1 eV below the usual search's lowest in 4 of those cases. In one its lowest site was 0.1 eV (3%) lower.", "Thicker or wider slabs of this sort weren't tried with an adatom."], "meanings": "An adsorption energy is from the clean slab and the free atom, and is negative where the atom binds. A barrier for hopping is the highest saddle on the lowest route that was found from the adatom's lowest site to a copy of it, less that site's energy. A structure counts as rearranged, and not as a site, if an atom of the slab has left its place, or if the adatom lies over 2 Å below where it would touch the slab from above (by covalent radii). Hydrogen isn't counted in that height, and at a site the hydrogens may have turned, and one may have left its atom, by up to 4.2 Å.", "doubts": ["Some of these results are doubtful; see the notes after them."], "energies_eV": {"barrier for hopping, in the easiest direction": {"rev-vdW-DF2": 0.852, "r²SCAN+rVV10": 0.658, "RPBE": 0.698}, "adsorption energy at the search's lowest site, which is only metastable": {"rev-vdW-DF2": -2.465, "r²SCAN+rVV10": -2.647, "RPBE": -1.761}, "adsorption energy in a structure with a surface bond to H opened": {"rev-vdW-DF2": -2.699, "r²SCAN+rVV10": -2.728, "RPBE": -2.044}}, "agreement_between_methods": ["The barrier for hopping spans 0.194 eV among these 3 methods, or 26% of their mean size.", "The adsorption energy spans 0.886 eV among these 3 methods, or 39% of their mean size.", "The adsorption energy in a structure with a surface bond to H opened spans 0.684 eV among these 3 methods, or 27% of their mean size.", "They agree on the sign of each energy that more than one of them gives."], "rates_per_second": {"about": "At 25, 100, 250 and 400 °C, for crossing one copy of that saddle from the site that its barrier counts from, by transition-state theory with no tunnelling or recrossing. Every method takes rev-vdW-DF2's prefactors, which treat the adatom alone, on a held slab, as a quantum harmonic oscillator. The prefactors haven't been checked against measurements, and an error of 0.1 eV in a barrier changes a rate 49-fold at 25 °C and 5.6-fold at 400 °C.", "hopping, in the easiest direction": {"prefactor": "8.2e12, 8.0e12, 7.9e12, 7.8e12 (from vibrations of 5.5, 7.1 and 7.1 THz at the site, and 5.9 and 6.1 THz across the saddle)", "rev-vdW-DF2": "3.3e-2, 2.5e1, 4.9e4, 3.3e6", "r²SCAN+rVV10": "6.2e1, 1.0e4, 3.6e6, 9.3e7", "RPBE": "1.3e1, 3.0e3, 1.5e6, 4.6e7", "fastest_over_slowest": "1.9e3, 4.2e2, 74, 28"}}, "routes_in_rev-vdW-DF2": {"barrier for hopping, in the easiest direction": "Routes of this height span the whole plane. On the corrected potential one of them has 2 moves, of 1.7 and 1.7 Å, and advances by (2.5, -1.5) Å."}, "sites_and_saddles_in_rev-vdW-DF2": {"lowest site": {"nearest_neighbours_A": "3 N at 1.97, 3 H at 2.37, 3 Ta at 2.84", "height_over_the_clean_slab's_outermost_atom_A": 0.03, "most_displaced_atom_of_the_slab": "H, by 0.68 Å", "adatom's_Bader_charge_e": 0.93, "adatom's_Hirshfeld_moment_muB": 4.05, "cell's_moment_muB": 4.56, "change_in_the_work_function_eV": -0.29, "atoms_around_the_adatom_A": "Mn 0.00 0.00 0.00; N 1.74 0.00 -0.93; N -0.87 1.50 -0.93; N -0.87 -1.50 -0.93; H 2.37 0.00 -0.11; H -1.18 -2.05 -0.11; H -1.18 2.05 -0.11; Ta 0.86 -1.49 -2.26; Ta 0.86 1.49 -2.26; Ta -1.72 0.00 -2.26; H 1.71 2.96 -0.01; H 1.71 -2.96 -0.01; H -3.42 0.00 -0.01; N 1.70 2.95 -1.04; N 1.70 -2.95 -1.04; N -3.40 0.00 -1.04; Ta 3.39 0.00 -2.31; Ta -1.70 2.94 -2.31; Ta -1.70 -2.94 -2.31; N 1.69 0.00 -3.75; N -0.85 1.46 -3.75; N -0.85 -1.46 -3.75"}, "saddle of the hop": {"energy_over_the_lowest_site_eV": 0.852, "nearest_neighbours_A": "2 N at 2.05, 1 H at 2.29, 1 H at 2.30, 1 H at 2.45, 1 N at 2.58, 1 Ta at 2.75", "height_over_the_clean_slab's_outermost_atom_A": 0.46, "most_displaced_atom_of_the_slab": "H, by 0.75 Å", "adatom's_Bader_charge_e": 0.71, "adatom's_Hirshfeld_moment_muB": 4.91, "cell's_moment_muB": 5.46, "change_in_the_work_function_eV": 0.24, "adatom's_rough_share_of_the_motion_along_the_path": 0.83, "atoms_around_the_adatom_A": "Mn 0.00 0.00 0.00; N 1.06 1.10 -1.37; N -1.48 -0.36 -1.37; H -2.05 -0.83 -0.63; H 1.74 1.36 -0.63; H 1.20 -2.09 -0.43; N 1.08 -1.87 -1.42; Ta 0.23 -0.40 -2.71; H -1.50 2.60 -0.45; N -1.48 2.56 -1.47; H 3.63 -0.40 -0.45; H -1.47 -3.34 -0.45; Ta 0.22 2.54 -2.71; Ta -2.31 1.08 -2.71; N 3.61 -0.39 -1.48; N -1.47 -3.32 -1.48; Ta 2.77 1.07 -2.74; Ta -2.31 -1.86 -2.74; H 1.06 4.02 -0.45; H -4.01 1.10 -0.45"}, "other site 1": {"energy_over_the_lowest_site_eV": 0.818, "nearest_neighbours_A": "3 N at 2.18, 3 H at 2.26, 1 Ta at 2.67", "height_over_the_clean_slab's_outermost_atom_A": 0.42, "most_displaced_atom_of_the_slab": "H, by 0.52 Å", "adatom's_Bader_charge_e": 0.7, "adatom's_Hirshfeld_moment_muB": 4.93, "cell's_moment_muB": 5.53, "change_in_the_work_function_eV": 0.26, "atoms_around_the_adatom_A": "Mn 0.00 0.00 0.00; N 0.86 1.48 -1.35; N 0.86 -1.49 -1.35; N -1.72 0.00 -1.35; H 1.11 1.92 -0.44; H -2.21 0.00 -0.44; H 1.10 -1.92 -0.44; Ta 0.00 0.00 -2.67; H 3.39 0.00 -0.41; H -1.70 2.94 -0.41; H -1.70 -2.94 -0.41; N 3.39 0.00 -1.44; N -1.70 2.94 -1.44; N -1.70 -2.94 -1.44; Ta 2.54 1.45 -2.68; Ta 2.54 -1.46 -2.68; Ta -0.01 2.93 -2.68; Ta -0.01 -2.93 -2.68; Ta -2.53 1.47 -2.68; Ta -2.53 -1.47 -2.68"}, "structure with a surface bond to H opened": {"found": "Apart from the search, by a relaxation that began with the atom inside such a bond. Here one N–H bond has gone from 1.02 to 3.12 Å, with that H 1.62 Å from the adatom. Any other method relaxed this structure.", "nearest_neighbours_A": "1 H at 1.62, 1 N at 1.81, 2 N at 1.95, 2 H at 2.40, 2 Ta at 2.71, 1 Ta at 2.86", "height_over_the_clean_slab's_outermost_atom_A": -0.11, "most_displaced_atom_of_the_slab": "H, by 2.33 Å, with its neighbours 1 Mn at 1.62 Å", "adatom's_Hirshfeld_moment_muB": 2.65, "atoms_around_the_adatom_A": "Mn 0.00 0.00 0.00; H 0.14 0.25 1.60; N -0.79 -1.36 -0.90; N -0.76 1.60 -0.81; N 1.77 0.14 -0.81; H 2.40 0.11 0.01; H -1.11 2.13 0.01; Ta 0.95 -1.31 -2.16; Ta -1.62 0.17 -2.16; Ta 0.95 1.64 -2.13; H -3.27 0.14 0.10; H 1.76 -2.77 0.10; N -3.31 0.16 -0.92; N 1.79 -2.79 -0.92; H 1.78 3.09 0.13; N 1.79 3.10 -0.89; Ta -1.60 -2.76 -2.13; N -0.74 -1.29 -3.65; N 1.78 0.16 -3.63; N -0.75 1.63 -3.63; Ta 3.49 0.16 -2.16; Ta -1.61 3.11 -2.16"}}, "clean_surface": {"work_function_eV": {"rev-vdW-DF2": 3.18, "r²SCAN+rVV10": 2.89, "RPBE": 2.87}, "top_layer's_d_band_centre_from_the_Fermi_level_eV": {"rev-vdW-DF2": {"Ta": 2.07}}, "largest_Hirshfeld_moment_of_an_atom_muB": {"rev-vdW-DF2": 0.0, "r²SCAN+rVV10": 0.32, "RPBE": 0.0}}, "free_atom": {"moment_muB": {"rev-vdW-DF2": 5.0, "r²SCAN+rVV10": 5.0, "RPBE": 5.0}}, "notes_on_the_results": {"doubts": ["The search's lowest site opens no bond of the surface's caps. A separate start, with the atom inside one of the surface's bonds to H, ended with one N–H bond open, 0.23 eV lower in rev-vdW-DF2. So any barriers are those of a metastable adatom, and the barrier to that reaction wasn't calculated.", "For the lowest site, saddle of the hop and clean slab, the program warned in r²SCAN+rVV10 that a lower magnetic order may exist.", "For the saddle of the hop, the program warned in r²SCAN+rVV10 that it couldn't confirm the electronic state as the lowest.", "The clean slab is magnetic in r²SCAN+rVV10 (up to 0.32 μB on an atom), but not in rev-vdW-DF2 and RPBE. That magnetism may be an error of the functional, which its values then carry."]}, "run_times": ["r²SCAN+rVV10 relaxation of a clean slab (108 atoms): 7,607 s on 16 vCPUs (AMD EPYC).", "rev-vdW-DF2 relaxation of a clean slab, 2 runs (108 atoms): 105 to 492 s each on 16 vCPUs (AMD EPYC).", "search for sites and paths on the learned potential PET-OMat-S v1.0.0 (109 atoms): 148 s on 8 vCPUs (AMD EPYC).", "rev-vdW-DF2 single points that steer the search in the DFT code, 4 runs (109 atoms): 178 to 1,362 s each on 16 vCPUs (AMD EPYC, Intel Xeon).", "search for sites and paths on the learned potential PET-OMat-S v1.0.0, corrected to the DFT points so far, 4 runs (109 atoms): 127 to 301 s each on 8 vCPUs (AMD EPYC).", "rev-vdW-DF2 points that settle a minimum, and its search for lower states, in the DFT code, 2 runs (109 atoms): 1,200 to 1,296 s each on 16 vCPUs (Intel Xeon, Intel Xeon Platinum 8488C).", "rev-vdW-DF2 points that settle a saddle, and its search for lower states, in the DFT code (109 atoms): 1,190 s on 16 vCPUs (Intel Xeon).", "rev-vdW-DF2 single point of a clean slab, with the search for lower states, in the DFT code (108 atoms): 520 s on 16 vCPUs (AMD EPYC).", "rev-vdW-DF2 states of a free atom in the DFT code (1 atoms): 78 s on 8 vCPUs (Intel Xeon).", "rev-vdW-DF2 points that settle a minimum, and its search for lower states, in the DFT code (109 atoms): 151 s on one H100.", "r²SCAN+rVV10 points that settle a minimum, and its search for lower states, in the DFT code (109 atoms): 158 s on one H100.", "RPBE relaxation of a clean slab, 2 runs (108 atoms): 105 to 1,161 s each on 16 vCPUs (AMD EPYC).", "RPBE points that settle a minimum, and its search for lower states, in the DFT code (109 atoms): 108 s on one H100.", "rev-vdW-DF2 single points for the adatom's vibrations in the DFT code, 2 runs (109 atoms): 1,084 to 1,298 s each on 16 vCPUs (Intel Xeon, Intel Xeon 6975P-C).", "r²SCAN+rVV10 single point of a clean slab, with the search for lower states, in the DFT code (108 atoms): 3,255 s on 16 vCPUs (AMD EPYC).", "r²SCAN+rVV10 states of a free atom in the DFT code (1 atoms): 39 s on 8 vCPUs (AMD EPYC).", "r²SCAN+rVV10 points that settle a minimum, and its search for lower states, in the DFT code (109 atoms): 2,868 s on 32 vCPUs (AMD EPYC 9755).", "r²SCAN+rVV10 points that settle a saddle, and its search for lower states, in the DFT code (109 atoms): 3,817 s on 32 vCPUs (AMD EPYC).", "RPBE single point of a clean slab, with the search for lower states, in the DFT code (108 atoms): 1,010 s on 16 vCPUs (AMD EPYC).", "RPBE states of a free atom in the DFT code (1 atoms): 37 s on 8 vCPUs (Intel Xeon).", "RPBE points that settle a minimum, and its search for lower states, in the DFT code (109 atoms): 1,751 s on 16 vCPUs (Intel Xeon).", "RPBE points that settle a saddle, and its search for lower states, in the DFT code (109 atoms): 1,011 s on 16 vCPUs (Intel Xeon 6975P-C)."]}